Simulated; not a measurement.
{"formula": "CaGa2S4", "space_group": "P2_1/c", "property": "electric field gradients and quadrupole couplings", "method": {"name": "r²SCAN", "program": "dft", "known_error": "In our tests on 74 crystals, 83 quadrupole couplings of various elements lay typically 10% from the measured ones, and within 25% four times in five, though small ones can be far off."}, "notes": ["The gradients are for atoms at rest. Vzz is the tensor's principal value of largest size. A coupling is the size of eQVzz/h, for the isotope's tabulated quadrupole moment Q (Stone, IAEA, INDC(NDS)-0833, 2021). A site's number counts its element's sites in the structure's order.", "The remaining notes are on the crystal's structure and ground state.", "The gap in r²SCAN is typically 20 to 30% too narrow, by our tests."], "caution": "Some of these results are doubtful; see the notes after them.", "structure": {"cell": {"a": 7.262, "b": 27.129, "c": 6.862, "beta": 109.4}, "sites": [["Ca", "4e", 0.0464, 0.1931, 0.0995], ["Ca", "4e", 0.3268, 0.5708, 0.9432], ["Ga", "4e", 0.0167, 0.0645, 0.2328], ["Ga", "4e", 0.2687, 0.0519, 0.9454], ["Ga", "4e", 0.291, 0.1502, 0.631], ["Ga", "4e", 0.4488, 0.7347, 0.0814], ["S", "4e", 0.0106, 0.5973, 0.5857], ["S", "4e", 0.0195, 0.6302, 0.0723], ["S", "4e", 0.215, 0.5144, 0.2362], ["S", "4e", 0.2421, 0.7469, 0.7544], ["S", "4e", 0.2636, 0.2207, 0.8076], ["S", "4e", 0.3141, 0.0292, 0.282], ["S", "4e", 0.4297, 0.1576, 0.3733], ["S", "4e", 0.489, 0.0982, 0.8609]], "relaxed_in": "r²SCAN", "starting_structure": "a measured one from the Crystallography Open Database"}, "values": {"sites": {"Ca1": {"Vzz_1e21_V_per_m2": -1.14, "asymmetry": 0.43, "isotope": "43Ca", "quadrupole_coupling_size_MHz": 1.12, "highest_NQR_line_MHz": 0.236}, "Ca2": {"Vzz_1e21_V_per_m2": -1.22, "asymmetry": 0.42, "isotope": "43Ca", "quadrupole_coupling_size_MHz": 1.2, "highest_NQR_line_MHz": 0.253}, "Ga1": {"Vzz_1e21_V_per_m2": 3.8, "asymmetry": 0.99, "isotope": "69Ga", "quadrupole_coupling_size_MHz": 15.7, "highest_NQR_line_MHz": 9.05}, "Ga2": {"Vzz_1e21_V_per_m2": 4.38, "asymmetry": 0.49, "Vzz_axis": "at 76° to its shortest bond (to S)", "isotope": "69Ga", "quadrupole_coupling_size_MHz": 18.1, "highest_NQR_line_MHz": 9.4}, "Ga3": {"Vzz_1e21_V_per_m2": -4.52, "asymmetry": 0.47, "Vzz_axis": "at 15° to its shortest bond (to S)", "isotope": "69Ga", "quadrupole_coupling_size_MHz": 18.7, "highest_NQR_line_MHz": 9.68}, "Ga4": {"Vzz_1e21_V_per_m2": -3.05, "asymmetry": 0.61, "Vzz_axis": "at 29° to its shortest bond (to S)", "isotope": "69Ga", "quadrupole_coupling_size_MHz": 12.6, "highest_NQR_line_MHz": 6.68}, "S1": {"Vzz_1e21_V_per_m2": -7.83, "asymmetry": 0.51, "isotope": "33S", "quadrupole_coupling_size_MHz": 13.1, "highest_NQR_line_MHz": 6.86}, "S2": {"Vzz_1e21_V_per_m2": -8.96, "asymmetry": 0.79, "isotope": "33S", "quadrupole_coupling_size_MHz": 15.0, "highest_NQR_line_MHz": 8.27}, "S3": {"Vzz_1e21_V_per_m2": -11.5, "asymmetry": 0.72, "isotope": "33S", "quadrupole_coupling_size_MHz": 19.4, "highest_NQR_line_MHz": 10.5}, "S4": {"Vzz_1e21_V_per_m2": -10.1, "asymmetry": 0.26, "isotope": "33S", "quadrupole_coupling_size_MHz": 16.9, "highest_NQR_line_MHz": 8.55}, "S5": {"Vzz_1e21_V_per_m2": -9.69, "asymmetry": 0.79, "isotope": "33S", "quadrupole_coupling_size_MHz": 16.3, "highest_NQR_line_MHz": 8.93}, "S6": {"Vzz_1e21_V_per_m2": -9.56, "asymmetry": 0.62, "isotope": "33S", "quadrupole_coupling_size_MHz": 16.0, "highest_NQR_line_MHz": 8.51}, "S7": {"Vzz_1e21_V_per_m2": -8.63, "asymmetry": 0.61, "isotope": "33S", "quadrupole_coupling_size_MHz": 14.5, "highest_NQR_line_MHz": 7.68}, "S8": {"Vzz_1e21_V_per_m2": -11.8, "asymmetry": 0.53, "isotope": "33S", "quadrupole_coupling_size_MHz": 19.8, "highest_NQR_line_MHz": 10.3}}}, "ground_state": {"method": "r²SCAN", "program": "dft", "energy_above_hull_meV_per_atom": 0, "magnetic_order": "none"}, "notes_on_the_results": {"notes": ["By Löwdin's projections, Ga1's p orbital along the axis of Vzz holds 0.54 electrons, and the two across it 0.58 each on average; Ga2's p orbital along the axis of Vzz holds 0.53 electrons, and the two across it 0.56 each on average; Ga3's p orbital along the axis of Vzz holds 0.60 electrons, and the two across it 0.55 each on average. These counts move charge from anions to cations, so they compare only between sites with like neighbours, and to about 0.03 electron. In our tests an imbalance of under 0.2 electron followed the gradient poorly.", "Where the asymmetry is near 1, Vzz's sign and axis say little."]}, "run_times": {"this_property": ["r²SCAN single point with electric field gradients (56 atoms, 30 k-points): 48 s on 16 vCPUs (AMD EPYC).", "r²SCAN single point (56 atoms, 30 k-points): 73 s on 16 vCPUs (AMD EPYC).", "Together these used 32 vCPU-minutes."]}}